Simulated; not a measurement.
{"formula": "BiRhO3", "space_group": "Pnma", "property": "spin–orbit splittings at the band edges", "method": {"name": "r²SCAN with spin–orbit coupling", "program": "dft", "known_error": "In our tests on 11 semiconductors with no atom heavier than tellurium, r²SCAN's split-off energies were typically 5% under the measured ones (in Carrier and Wei, arXiv:cond-mat/0403409), while its gaps are usually too narrow, and its spin splittings have had only one test against measurement (Sakano et al., arXiv:1205.3005)."}, "notes": ["The bands, and so the gap, were made self-consistent with spin–orbit coupling, with no atom moved.", "The crystal has an inversion, which with time reversal keeps every level twofold, so no band's spins are split.", "Coordinates of k are in the reciprocal axes of the conventional cell.", "The remaining notes are on the crystal's structure and ground state.", "A real form can lie above another if it is made at high pressure or temperature. DFT can also misrank two forms, as r²SCAN puts rutile above anatase, and hcp Co above bcc.", "The ground state's two gaps alone don't show whether spin–orbit coupling has inverted the bands."], "caution": "The crystal's structure or ground state is in some doubt; see the notes after the results.", "values": {"r²SCAN_gap_without_the_coupling_eV": 0.64, "r²SCAN_gap_with_the_coupling_eV": 0.61, "valence_top_at": "near k = (0.3, 0, 0.23)", "conduction_bottom_at": "near k = (0, 0.29, 0)", "valence_spin_splitting_meV": 0, "valence_spin_splitting_coefficient_α_eV_Å": 0, "conduction_spin_splitting_meV": 0, "conduction_spin_splitting_coefficient_α_eV_Å": 0}, "measured": ["Measured: band gap 1.3 eV (powder, diffuse reflectance)."], "structure": {"cell": {"a": 5.853, "b": 7.757, "c": 5.361}, "sites": [["Bi", "4c", 0.063, 0.25, 0.4846], ["Rh", "4a", 0, 0, 0], ["O", "4c", 0.4589, 0.25, 0.6179], ["O", "8d", 0.1865, 0.5428, 0.6723]], "relaxed_in": "r²SCAN", "starting_structure": "a calculated one from the Materials Project"}, "ground_state": {"method": "r²SCAN", "program": "dft", "energy_above_hull_meV_per_atom": 25, "magnetic_order": "none"}, "notes_on_the_results": {"notes": ["Without the coupling, neither edge is a threefold level that lies clear of the other bands, so no split-off energy is given.", "The remaining notes are on the crystal's structure and ground state.", "Another structure of this formula, one built by analogy with a form of CaRhO₃, in space group Cmcm, lies 25 meV per atom below the crystal.", "In our tests on compounds of Rh, Ir, Pd, Pt or Au with oxygen or a halogen, so narrow a gap in r²SCAN was typically 45 to 65% narrower than HSE06's, which may itself be too wide."]}, "run_times": {"this_property": ["r²SCAN+SOC single point with band energies (20 atoms, 72 k-points, with a search for the band edges over many further k-points): 7.7 min on 16 vCPUs (AMD EPYC)."]}}